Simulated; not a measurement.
{"formula": "Sc2TiSe4", "space_group": "C2/m", "property": "refractive index and optical absorption", "method": {"name": "r²SCAN by independent particles, moved to HSE06's gap, without excitons, local fields, phonons or spin–orbit coupling", "program": "dft", "known_error": "We have no test on magnets, and in our tests on 54 other crystals with direct gaps over 1.2 eV, it missed the refractive index measured below the gap by 3% on average."}, "notes": ["HSE06 can hold up moments and open a false gap in a compound that is really a metal, as many with one d electron or a mixed valence are.", "The onsets share the error of HSE06's gap. In our tests on 44 magnetic insulators of 3d metals, HSE06 missed the measured gap, mostly an edge of absorption, by 0.7 eV on average, and was usually too wide.", "The remaining notes are on the crystal's structure and ground state.", "r²SCAN can choose the wrong magnetic order, or give one to a crystal that really has none."], "caution": "Some of these results are doubtful; see the notes after them.", "structure": {"cell": {"a": 14.099, "b": 3.819, "c": 6.72, "beta": 118.8}, "sites": [["Sc", "4i", 0.2591, 0, 0.2444], ["Ti", "2a", 0, 0, 0], ["Se", "4i", 0.1195, 0, 0.7948], ["Se", "4i", 0.3711, 0, 0.7128]], "relaxed_in": "r²SCAN", "starting_structure": "a calculated one from the Alexandria database"}, "values": {"refractive_index_at_long_wavelengths": 3.19, "electronic_permittivity": 10.2, "refractive_index_at_589_nm": 2.65, "refractive_index_at_589_nm_by_polarisation": {"at 3° from a": 2.87, "at 7° from b": 2.6, "nearly perpendicular to the ab plane": 2.95}, "birefringence_at_long_wavelengths": 0.551, "birefringence_at_589_nm": 0.344, "abbe_number": null, "onset_of_direct_absorption_at_1_per_μm_eV": 1.46, "onset_above_band_gap_eV": 0.41, "onset_of_direct_absorption_at_10_per_μm_eV": 1.52, "direct_absorption_at_589_nm_per_μm": 35, "efficiency_of_an_ideal_solar_cell_0.5_μm_thick_by_direct_absorption_percent": 20.9}, "ground_state": {"method": "r²SCAN", "program": "dft", "energy_above_hull_meV_per_atom": 20, "magnetic_order": "antiferromagnetic"}, "notes_on_the_results": {"notes": ["Every transition is moved up by 0.93 eV, which makes the least direct gap 1.46 eV, as in HSE06. The band gap in HSE06 is 1.05 eV, and without phonons nothing is absorbed between the two.", "The transition across r²SCAN's least direct gap is weak: its Kane energy 2|p|²/m is 0.12 eV, as a mean over polarisations. No transition at that point up to 3.0 eV higher has a mean Kane energy of 1 eV. But absorption is strong just above that gap, so the transition across the least direct gap doesn't describe the edge.", "The polarisations' onsets lie close together: their spread, from where one reaches 1 per μm to where all do, is 0.07 eV.", "Up to 8 eV, the mean ε₂, smoothed by 0.1 eV, has peaks of 11 at 2.0 eV, 9.1 at 4.0 eV and 8.4 at 6.3 eV.", "Light of 589 nm lies above the direct gap, so the index there is the real part of a complex one, which we haven't tested and which can change fast with the wavelength. The mean index doesn't rise from 656 nm to 486, where it is 3.76 and 2.55, so it has no Abbe number.", "Sunlight (AM1.5G) offers 45.5 mA/cm² above the band gap of 1.05 eV, of which a film 500 nm thick on a mirror, with no reflection at its front, absorbs 30.3 by direct transitions. With only the radiative loss of a perfect absorber with that gap, a film's efficiency would be 20.9%. With so indirect a gap a real film also absorbs with a phonon's help, as silicon does, and could be far more efficient. That is as uncertain as the absorption near the edge.", "The shift exceeds the gap that it corrects, so the strength of the absorption near the edge is uncertain. Where that absorption is strong, the index is uncertain too, even at long wavelengths. In a magnet one shift for all transitions is crude, and those within an ion's own shell, which colour many such crystals, are missing. Its magnetic order, with its orbitals, has less symmetry than the given structure, and so adds to any difference between polarisations. Domains, or warmth, would average that part out.", "The remaining notes are on the crystal's structure and ground state.", "Without a U, the gap in r²SCAN of a compound with moments on an open d shell can be several times too narrow."]}, "run_times": {"this_property": ["HSE06 single point with band energies (14 atoms, 3×3×3 k-mesh, bands at 11 k-points, spin-polarised): 63 s on 16 vCPUs (AMD EPYC).", "r²SCAN single point with independent-particle optics (14 atoms, 120 k-points, 60-point k-mesh for the optics, 188 bands, k·p interpolation between the k-points, spin-polarised): 78 s on 16 vCPUs (AMD EPYC).", "r²SCAN single point with independent-particle optics (14 atoms, 120 k-points, 1 k-point for the optics, 51 empty bands, spin-polarised): 66 s on 16 vCPUs (Intel Xeon).", "Together these used 55 vCPU-minutes."]}}